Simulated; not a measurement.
{"formula": "LiScO2", "space_group": "I4_1/amd", "property": "point defect", "of": {"defect": "F on O's site"}, "method": {"name": "r²SCAN supercell at one k-point, searched from several starting structures in PBEsol, corrected for its size, and set against HSE06's band edges", "program": "VASP 6.6.1, with our DFT code for the band edges and the permittivity, and pydefect 0.10.1 for the correction"}, "notes": ["Charges from +1 to −1 were calculated, in a supercell of 96 atoms whose images lie 10.0 Å apart. There, at one mean-value k-point, away from Γ, VASP relaxed ten defect structures with PBEsol, and then, with r²SCAN, the best at each charge that the defect held. A relaxation stops, often at its first step in the second functional, once it is predicted to gain under 4 meV more in the first or 8 meV in the second, and that gain is counted. One that runs out of steps may have up to 50 meV left. The size correction (after Kumagai and Oba) uses a static permittivity of 17 to 35 by axis.", "The remaining notes are on the crystal's structure and ground state.", "The gap in r²SCAN is typically 20 to 30% too narrow, by our tests."], "caution": "Some of these results are doubtful; see the notes after them.", "values": {"host_band_gap_eV": 5.75, "stable_charges": [1, 0], "further_charges_may_be_stable": true, "transition_levels": [{"charges": "+1/0", "above_valence_band_eV": 5.34, "below_conduction_band_eV": 0.41, "kind": "electron localised at the defect"}], "formation_energy_with_fermi_level_at_valence_band_top_eV": {"+1": -4.13, "0": 1.22}, "formation_energy_with_fermi_level_in_mid_gap_eV": -1.25, "growth_for_these_energies": {"favours_the_defect": "most", "chemical_potentials_from_elements_at_0_K_eV": {"F": -6.21, "O": -6.43}, "in_equilibrium_with": ["elemental Sc", "solid Sc₂O₃ from the Materials Project", "solid LiF from the Materials Project"]}, "unpaired_electrons": {"+1": 0, "0": 1}, "capture_of_a_carrier": {"charge_before": 0, "captures": "hole", "zero_phonon_line_eV": 5.34, "relaxation_energy_eV": 0.89, "mean_phonon_energy_meV": 68, "huang_rhys_factor": 13.1, "classical_barrier_to_nonradiative_capture_eV": 5.57, "emission_peak_if_radiative_eV": 4.45, "emission_width_at_300_K_eV": 0.62}}, "structure": {"origin_choice": 2, "cell": {"a": 4.18, "c": 9.277}, "sites": [["Li", "4a", 0, 0.75, 0.125], ["Sc", "4b", 0, 0.25, 0.375], ["O", "8e", 0, 0.25, 0.1461]], "relaxed_in": "r²SCAN", "starting_structure": "a calculated one from the Materials Project"}, "ground_state": {"method": "r²SCAN", "program": "our DFT code", "energy_above_hull_meV_per_atom": 0, "magnetic_order": "none"}, "notes_on_the_results": {"notes": ["Aligned by the mean electrostatic potential, HSE06's valence-band top lies 0.72 eV below r²SCAN's, and its conduction-band bottom 0.49 eV above r²SCAN's, whose gap is 4.55 eV with the supercell's settings. Unless it is said below, a deep level stays put while those edges move, so its depth changes by that edge's shift.", "At the level (+1/0) the electron is localised on a pair of Sc that were 3.11 Å apart. Its energy is taken from the orbital that it fills, in the distorted cell with that orbital empty, since r²SCAN would spread it out, and moves with the conduction-band bottom from r²SCAN to HSE06. It isn't known whether the defect can turn negative, since no starting structure put a second electron into the first one's distortion.", "At a charge of +1, it has 2 Li at 2.22 Å and 3 Sc at 2.21 to 2.26 Å, where O had 3 Li at 2.10 to 2.52 Å and 3 Sc at 2.11 Å (of which 1 Li is now 2.75 Å away). At a charge of 0 the defect has the localised electron. It is shared by two Sc, which close from 3.11 to 2.97 Å and hold 44% and 20% of its orbital.", "At a charge of 0 the defect can capture a hole from the valence-band top, which frees 5.34 eV. The atoms then move, by 1.7 amu^½ Å in mass-weighted distance, and give 0.89 eV to phonons, so the emission peaks at 4.45 eV. Of that relaxation, 0.35 eV is the correction for the cell's size, mostly for the ions' polarisation beyond it. The motion and its forces are only those within the cell. By the forces that set off that motion, the phonons' mean energy is 68 meV, and so the Huang–Rhys factor is 13. That makes the band 0.58 eV wide at half its height in the cold, and 0.62 eV at 300 K. The two states' parabolas cross 5.6 eV up, which is the classical barrier to capture without light. Any error in HSE06's gap passes into these energies. Stiff modes rule the phonons' mean energy, so the Huang–Rhys factor is a lower bound. The hole is taken from its band's edge, though by this method it first traps itself in this crystal, by 0.43 eV, which would lower the zero-phonon line by as much. In our tests in GaN, this method's emission peaks were 0.15 to 0.9 eV too low.", "At a charge of −1 the extra electrons spread widely from each of the search's usual starting structures that settled in PBEsol, whose conduction band lies too low. So four distorted starting structures were relaxed again at a k-point where that band lies 0.10 eV higher. None gave a settled structure with those electrons localised in the gap. A DX centre isn't ruled out.", "By this method an electron also traps itself in the perfect crystal, by 0.19 eV, so no more than the rest of its depth binds it to the defect.", "F₂ and O₂ are taken as no richer than at 1000 K and 1 bar, and all else is at 0 K. With the Fermi level less than 4.13 eV above the valence-band top its energy is below zero, so it would form until it had pushed the Fermi level back.", "Only the nearest neighbours are listed, so longer bonds may be left out. HSE06 often makes so wide a gap too narrow, by a few tenths of an eV or, in the widest, by over 2 eV, so levels may lie further from one edge or both than is given, and one just inside the true gap may be missed. The edges' error also passes into the formation energies of charged states, and of those with a shallow or localised carrier.", "The remaining notes are on the crystal's structure and ground state.", "Learned potentials relaxed some other structures of this formula and put them higher, and DFT didn't calculate them, so one may still be lower."], "on_the_method": {"known_error": "Twenty donors' levels were 0.15 eV from measured ones on average, but the seven deeper than 0.1 eV were 0.4 off and the worst 1.4; formation energies were 0.5 eV off for Schottky and Frenkel pairs, nearly all in halides, and a like calculation of neutral oxygen vacancies was 0.8 eV off."}}, "run_times": {"this_property": ["Our DFT code, r²SCAN single point (8 atoms, 128 k-points): 4 s on 4 vCPUs (Intel Xeon 6975P-C).", "Our DFT code, HSE06 single point with band energies (8 atoms, 75 k-points, bands at 2 k-points): 14 s on 16 vCPUs (Intel Xeon).", "Our DFT code, r²SCAN single point with band energies (8 atoms, 245 k-points, bands at 4 k-points): 10 s on 4 vCPUs (Intel Xeon).", "Our DFT code, r²SCAN DFPT Γ-point phonons, permittivity and Born charges with their ground state (8 atoms, 128 k-points, further k-points of its own for the field's response): 22 s on 4 vCPUs (AMD EPYC).", "pydefect, finite-size charge corrections, 12 runs: 2 to 5 s each on 4 vCPUs (AMD EPYC), summing to 41 s.", "Its runs, timed or not, include those on the perfect crystal, and any on an element, but not those behind its hull of competing phases."]}}